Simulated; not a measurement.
{"defect": "interstitial In", "place": "6.4 Å into the amorphous InGaZn₄O₇ from interface 1, amorphous InGaZn₄O₇ under amorphous Al₂O₃", "stack": "amorphous Al₂O₃ on amorphous InGaZn₄O₇", "series": ["interstitial In in a stack of amorphous Al₂O₃ on amorphous InGaZn₄O₇, by its depth at interface 2, amorphous InGaZn₄O₇ over amorphous Al₂O₃"], "model": "The clean cell has 273 atoms and is 11.0 × 11.0 Å in the plane. It repeats 14 Å of amorphous InGaZn₄O₇ and 11 Å of amorphous Al₂O₃, with no vacuum. The periodic stack has 14 Å of amorphous InGaZn₄O₇ and 11 Å of amorphous Al₂O₃, with two abrupt interfaces and no hydrogen. Both glasses were melted and quenched together, with walls to keep their cations from mixing, on the learned potential NEP89, and then annealed on the learned potential PET-MAD, while a restraint kept the layers from polarising along the normal. This one was chosen from 10 that r²SCAN relaxed, by their energies, gaps, built-in fields and odd coordinations. r²SCAN aged it by keeping whichever of 490 local disturbances lowered it, and relaxed its atoms and its period at a fixed area. The disorder of so small a cell leaves a built-in field of about 0.6 V/nm in the amorphous Al₂O₃, in r²SCAN. It is one model of many possible local structures.", "method": "Plane-wave PAW DFT in our DFT code, with waves that fade out about a cutoff of 510 eV and end at 561, the one k-point (¼, ¼, ¼) and 0.01 eV of Gaussian smearing. The meta-GGA r²SCAN and the screened hybrid HSE06 each relaxed all the atoms, at a fixed lattice. The learned potential PET-MAD, which knows no charge, relaxed 82 starts near this site and proposed 26 forms. Rough neutral single points, and then the relaxed states' orbitals, suggested which charges could be stable with the Fermi level between about -0.3 and 2.7 eV on HSE06's scale below. No charge past ±4 was tried, nor past ±2 in a cell that differs from the clean one only by an O atom or an added H. r²SCAN relaxed the likeliest forms, and some that were built by rule, with the charge +3, +2, +1 or 0. In each charge that it held, it also relaxed any new form among the lowest two that another learned potential found from those forms and 32 or more distortions. That search had two rounds, whose starts and forms are counted together, repeats included. The second had more and other distortions, and handed up to twice as many forms to r²SCAN. HSE06 relaxed the lowest of them and further starts, with the charge +3 or +2. Each charge's lowest state was then solved again, in every functional, with a free spin and a search for lower electronic states. A charge counts only if it stays at the defect. Its periodic images are removed by this study's own solution of Komsa and Pasquarello's model, with a Gaussian charge and a fitted dipole between layers of calculated permittivity, lined up at the far atoms. As a check, HSE06 relaxed each state again in a cell of twice the area, without that search. A layer's band edges are calculated apart, in the same functional on a k-mesh, and lined up by the potential at its inner atoms. They are the bulk material's, and lack a thin layer's confinement, though a monolayer's are those of the lone sheet. A crystal's have r²SCAN's shift from spin–orbit coupling, which nothing else has, and a glass's lie in the tails of its bands. No energy has vibrations or temperature.", "known_errors": "Against 10 measured levels of dangling bonds at Si and SiC under SiO₂, HSE06 was 0.58 eV off on average (28% of the gap). That failed our check, as it did no better between like cases than predicting no change. On Si its +1/0 levels were on average 0.31 eV too low (28%), and its 0/−1 levels 0.13 eV too high (12%). On SiC those of a C adatom over a second-layer C, which may not be the measured centre, were 2.01 eV too high (62%). Against 46 measured levels of main-group defects in bulk crystals, placed in the middle of such stacks' channels, HSE06 gave a value for 43, and was 0.13 eV off on average (7% of the gap). That missed our marks, but beat predicting no change between like cases. Against 24 measured levels of transition metals placed likewise, HSE06 was 0.18 eV off on average (13% of the gap). That passed our check. Against 9 measured levels in insulators, which are less surely assigned, HSE06 gave a value for 7, and was 0.54 eV off on average (8% of the insulator's calculated gap), mostly too low. That missed our marks, but beat predicting no change between like cases. Against 36 measured valence offsets at insulators, HSE06 was 0.73 eV off on average (36% of their size), mostly too low. That missed our marks, but beat predicting no change between like cases. HSE06's isotropic hyperfine couplings were a median of 22% from 9 measured ones. That missed our marks, but beat predicting no change between like cases. A 4×4 k-mesh moved r²SCAN's formation energies of seven defects by up to 0.03 eV (about 1%) in a stack on Si that is 12 Å wide, and a Si vacancy's by 0.18 eV (about 5%) in one of 11 Å. The search for forms had one round unless the method says two, and it can miss a lower one, above all in a glass. After one round, a harder search put some charge over 0.1 eV lower in r²SCAN in 18 of 70 random defects, by 0.55 eV on average (19% of those formation energies) and up to 1.3. After two, a third round did so in 8 of 50 others, by 0.47 eV on average (23% of those formation energies) and up to 1.0. A state with fewer than two unpaired electrons had our DFT code's light search for lower electronic states, and its standard one lowered none of 180 such states. In 139 defects, VASP's r²SCAN levels on the same structures differed by 0.02 eV on average (0.8% of the first layer's HSE06 gap).", "notes": ["In HSE06 these atoms have left their sites in the clean stack, by up to 3.5 Å: in charge +3, Ga5 and Zn51. The energies and levels of such a charge include that rearrangement.", "In HSE06's charge +3 the stack has rebonded well beyond the defect, and an atom over 5 Å away has moved by over 1 Å. Its energy and levels include that rearrangement.", "In HSE06's charge +3 the added atom has pushed one of the stack's own over 2 Å away. The place given is the added atom's, and the trap may lie several Å from it.", "In HSE06's charge +3 the atoms that have moved or rebonded reach nearly or right across the cell, so that form may need its own periodic images. ", "None of the other charges that were tried gave HSE06 a deep level in that range. This cell can't show a shallow level.", "In HSE06 the valence band of amorphous Al₂O₃ reaches into the gap of amorphous InGaZn₄O₇, to 0.33 eV, so a level or a Fermi level under that lies in that band."], "conventions": "Edges, levels and orbitals count from each functional's own valence edge of amorphous InGaZn₄O₇, where that layer comes nearest to the defect. A formation energy has the Fermi level there, and exchanges atoms with tetragonal In. A solid element has its r²SCAN structure, a dense k-mesh, and no spin unless it's Cr, Mn, Fe, Co or Ni. A hybrid's energy for a metal is a doubtful zero, as the program often warned there of an unstable state, and its search lowered Co and Ni by 0.1 to 0.3 eV an atom. Atoms keep their numbers in the clean stack. The near atoms' places count from the defect's centre, with z across the layers. Each is at its periodic image nearest that, so a bond may cross the cell's edge. An IAO charge is an atom's charge in our DFT code's intrinsic atomic orbitals.", "band_edges_eV": {"HSE06": {"amorphous InGaZn₄O₇": {"valence": 0.0, "conduction": 2.47}, "amorphous Al₂O₃": {"valence": 0.33, "conduction": 5.77}}, "HISS": {"amorphous InGaZn₄O₇": {"valence": 0.0, "conduction": 3.4}, "amorphous Al₂O₃": {"valence": 0.25, "conduction": 6.76}}, "TASK": {"amorphous InGaZn₄O₇": {"valence": 0.0, "conduction": 2.25}, "amorphous Al₂O₃": {"valence": 0.19, "conduction": 6.3}}, "r²SCAN": {"amorphous InGaZn₄O₇": {"valence": 0.0, "conduction": 1.32}, "amorphous Al₂O₃": {"valence": 0.26, "conduction": 4.64}}}, "lowest held charges as the Fermi level rises through the gap of amorphous InGaZn₄O₇": {"HSE06": ["+3"], "HISS": ["+3"], "TASK": ["+3"], "r²SCAN": ["+3"]}, "charge_states": [{"charge": "+3", "formation_energy_eV": {"HSE06": -6.15, "HISS": -7.81, "r²SCAN": -3.93}, "in_HSE06": {"net_spin_moment_mu_B": 0, "atoms": [{"atom": "In274", "bonds_angstrom": {"O86": 2.036, "O103": 2.042, "O119": 2.071, "O112": 2.202, "O106": 2.208}, "iao_charge": 1.11}, {"atom": "Ga5", "bonds_angstrom": {"O143": 1.818, "O259": 1.835, "O112": 1.874, "O74": 1.887}, "bond_angles_degrees": [90.7, 98.8, 102.8, 108.8, 111.8, 137.9], "iao_charge": 0.92, "iao_charge_in_the_clean_stack": 1.02}, {"atom": "O248", "bonds_angstrom": {"Al185": 1.829, "Ga4": 1.903, "Zn23": 1.957, "Zn34": 2.229}, "bond_angles_degrees": [85.6, 87.8, 91.6, 115.4, 121.3, 153.8], "iao_charge": -1.0, "iao_charge_in_the_clean_stack": -0.84}, {"atom": "In13", "bonds_angstrom": {"O271": 2.081, "O98": 2.083, "O76": 2.226, "O86": 2.232, "O131": 2.24}, "iao_charge": 1.08, "iao_charge_in_the_clean_stack": 1.06}, {"atom": "O112", "bonds_angstrom": {"Ga5": 1.874, "Zn64": 2.095, "Zn46": 2.101, "In274": 2.202}, "bond_angles_degrees": [86.0, 93.3, 94.4, 111.3, 116.0, 151.9], "iao_charge": -1.02, "iao_charge_in_the_clean_stack": -1.27}, {"atom": "Zn23", "bonds_angstrom": {"O74": 1.926, "O81": 1.936, "O248": 1.957, "O197": 2.04}, "bond_angles_degrees": [85.4, 99.5, 102.5, 113.7, 117.7, 133.6], "iao_charge": 1.52, "iao_charge_in_the_clean_stack": 1.51}, {"atom": "O111", "bonds_angstrom": {"Zn49": 1.97, "Zn40": 2.004, "Zn54": 2.034, "In22": 2.175}, "bond_angles_degrees": [90.4, 100.1, 107.8, 108.5, 119.3, 131.4], "iao_charge": -1.26, "iao_charge_in_the_clean_stack": -1.25}, {"atom": "O122", "bonds_angstrom": {"Zn28": 1.927, "Zn54": 1.977, "Zn61": 2.031, "In22": 2.13}, "bond_angles_degrees": [87.7, 88.4, 93.3, 110.6, 124.4, 153.2], "iao_charge": -1.25, "iao_charge_in_the_clean_stack": -1.24}], "new_bonds_angstrom": {"Ga5–O112": 1.87, "In14–O249": 2.33, "In15–O203": 2.28, "Zn23–O197": 2.04, "Zn23–O248": 1.96, "Zn40–O136": 2.14, "Zn43–O235": 2.29, "Zn51–O85": 1.98, "Zn51–O136": 1.94, "Zn51–O138": 2.07, "Zn54–O81": 2.07, "Zn54–O111": 2.03, "Zn54–O122": 1.98, "Zn54–O138": 1.97, "O86–In274": 2.04, "O103–In274": 2.04, "O106–In274": 2.21, "O112–In274": 2.2, "O119–In274": 2.07}, "broken_bonds_angstrom": {"Ga5–O248": 3.68, "In13–O112": 3.1, "Zn23–O111": 3.61, "Zn23–O122": 3.31, "Zn23–O138": 4.2, "Zn43–O89": 2.69, "Zn51–O86": 4.11, "Zn51–O112": 4.3, "Zn51–O119": 4.62, "Zn54–O85": 4.99, "Zn54–O103": 3.11, "Zn54–O106": 4.6, "Zn54–O136": 3.68, "Al168–O222": 2.76}, "largest_move_of_a_host_atom_angstrom": {"within 5 Å": 3.49, "beyond": 2.27}, "included_correction_for_periodic_images_eV": 0.5, "near_atoms_angstrom": {"In274": [0.0, 0.0, 0.0], "O86": [0.36, -1.1, -1.67], "O103": [1.22, 1.35, 0.92], "O119": [-1.46, -0.37, 1.43], "O112": [1.37, -1.36, 1.05], "O106": [-1.15, 1.71, -0.78], "Zn57": [-2.47, 1.47, 0.67], "Zn51": [1.47, 2.67, -0.46], "Zn64": [2.84, 0.11, 1.3], "Ga2": [-2.48, -1.79, 0.94], "Zn36": [1.48, 0.08, -2.98], "O85": [2.05, 1.64, -2.05], "O71": [-2.63, -2.03, -0.91], "Ga5": [0.78, -2.02, 2.7], "Zn28": [1.14, 1.58, 2.86], "Zn35": [-1.83, 1.61, -2.61], "In13": [2.06, -2.54, -1.73], "O131": [3.19, -0.75, -2.45], "Zn40": [-1.32, 3.87, -0.34], "Zn46": [2.75, -2.96, 1.08], "O143": [-0.78, -2.09, 3.64], "O76": [0.94, -4.15, -0.67], "Zn49": [-0.16, -4.43, 0.96], "O74": [1.27, -3.78, 2.21], "O259": [2.19, -1.48, 3.74], "O271": [1.0, -3.17, -3.4], "O122": [0.38, 3.2, 3.59], "O111": [-0.42, 4.64, 1.27], "O98": [3.71, -3.07, -0.57], "Zn54": [1.34, 4.19, 2.18], "In22": [-1.52, 4.0, 3.04], "Zn61": [0.26, 2.26, 5.39], "Zn23": [1.35, -4.65, 3.92], "Zn34": [-0.24, -2.32, 6.24], "O81": [2.64, 4.94, 3.61], "O197": [-0.57, -5.32, 4.05], "O248": [1.09, -4.04, 5.76], "Al185": [-0.43, -5.05, 5.81], "Ga4": [2.59, -3.18, 6.55]}}, "higher_forms_without_the_electronic_search": {"r²SCAN": [{"eV_higher": 0.6, "net_spin_moment_mu_B": 0, "new_bonds_angstrom": {"In13–O92": 2.26, "In15–O203": 2.21, "Zn23–O197": 2.06, "Zn30–O271": 2.1, "Zn43–O235": 2.3, "Zn46–O76": 2.13, "Zn51–O85": 2.03, "Zn51–O106": 1.96, "Zn54–O111": 1.98, "Zn54–O138": 1.92, "O86–In274": 2.11, "O112–In274": 2.03, "O119–In274": 2.23, "O121–In274": 2.21, "O271–In274": 2.27}, "broken_bonds_angstrom": {"Ga11–O131": 3.67, "In12–O108": 2.71, "In13–O86": 3.71, "In15–O121": 3.27, "In19–O271": 3.85, "Zn23–O111": 2.76, "Zn23–O138": 2.82, "Zn32–O271": 3.55, "Zn42–O92": 2.78, "Zn43–O89": 2.79, "Zn51–O112": 3.61, "Zn51–O119": 3.47, "Zn54–O85": 3.58, "Zn54–O106": 3.04, "Al168–O222": 2.7}}, {"eV_higher": 0.76, "net_spin_moment_mu_B": 0, "new_bonds_angstrom": {"In13–O92": 2.22, "In15–O203": 2.25, "Zn23–O197": 2.08, "Zn43–O235": 2.25, "Zn51–O85": 2.03, "Zn51–O106": 1.97, "Zn54–O111": 1.99, "Zn54–O138": 1.97, "Zn65–O200": 2.22, "O76–In274": 2.22, "O86–In274": 2.11, "O112–In274": 2.01, "O119–In274": 2.18, "O121–In274": 2.34}, "broken_bonds_angstrom": {"Ga11–O131": 3.06, "In13–O86": 3.27, "In13–O112": 2.8, "In15–O121": 2.7, "Zn23–O111": 2.72, "Zn23–O138": 2.55, "Zn42–O92": 2.69, "Zn43–O89": 2.84, "Zn51–O112": 3.34, "Zn51–O119": 3.31, "Zn54–O85": 3.42, "Zn54–O106": 2.92, "Zn65–O76": 3.2, "Al168–O222": 2.77}}, {"eV_higher": 1.22, "net_spin_moment_mu_B": 0, "new_bonds_angstrom": {"In12–O106": 2.25, "Zn30–O79": 1.95, "Zn30–O251": 1.98, "Zn35–O86": 1.96, "Zn37–O79": 2.25, "Zn54–O111": 2.14, "Zn54–O138": 1.99, "Zn65–O98": 2.03, "O72–In274": 2.17, "O76–In274": 2.05, "O93–In274": 2.09, "O136–In274": 2.13, "O271–In274": 2.11}, "broken_bonds_angstrom": {"Ga11–O131": 3.26, "In13–O86": 3.18, "In19–O271": 2.91, "In21–O108": 2.58, "Zn30–O76": 4.75, "Zn30–O93": 2.71, "Zn32–O271": 2.77, "Zn33–O72": 3.12, "Zn35–O79": 3.11, "Zn37–O251": 3.15, "Zn42–O92": 2.84, "Zn43–O89": 2.65, "Zn47–O79": 2.73, "Zn54–O85": 3.38, "Zn54–O106": 3.16, "Zn65–O136": 3.32}}, {"eV_higher": 1.7, "net_spin_moment_mu_B": 0, "new_bonds_angstrom": {"In13–O224": 2.25, "Zn43–O223": 2.06, "Zn43–O235": 2.21, "Zn50–O117": 2.12, "O72–In274": 2.31, "O76–In274": 2.01, "O86–In274": 2.09, "O112–In274": 2.18, "O271–In274": 2.1}, "broken_bonds_angstrom": {"In13–O76": 3.92, "In13–O86": 4.05, "In13–O112": 2.55, "In16–O271": 3.8, "Zn23–O74": 2.56, "Zn33–O72": 3.63, "Zn42–O224": 3.19, "Zn43–O89": 3.54, "Zn43–O117": 3.03, "Zn50–O99": 2.47, "Zn64–O112": 2.69}}, {"eV_higher": 1.91, "net_spin_moment_mu_B": 0, "new_bonds_angstrom": {"Zn30–Zn33": 2.53, "Zn30–Zn35": 2.52, "Zn30–O106": 2.15, "Zn30–O251": 2.11, "Zn40–O91": 2.15, "Zn43–O235": 2.24, "O72–In274": 2.12, "O76–In274": 2.04, "O93–In274": 2.11, "O136–In274": 2.19, "O271–In274": 2.14}, "broken_bonds_angstrom": {"Zn30–O76": 4.33, "Zn33–O72": 2.74, "Zn40–O93": 2.44, "Zn43–O89": 2.8, "O78–Al146": 2.68}}, {"eV_higher": 1.98, "net_spin_moment_mu_B": 0, "new_bonds_angstrom": {"In13–O92": 2.2, "In15–O203": 2.25, "In16–O95": 2.39, "Zn23–O197": 2.26, "Zn43–O235": 2.17, "Zn54–O111": 2.14, "O71–In274": 2.28, "O76–In274": 2.05, "O86–In274": 2.11, "O112–In274": 2.2, "O271–In274": 2.21}, "broken_bonds_angstrom": {"Ga11–O131": 2.81, "In13–O76": 3.03, "In13–O86": 3.75, "In16–O271": 2.99, "Zn23–O111": 2.53, "Zn33–O72": 2.79, "Zn42–O92": 2.78, "Zn43–O89": 2.9, "Zn54–O85": 3.3, "Zn64–O112": 3.04, "Al168–O222": 2.81}}, {"eV_higher": 2.05, "net_spin_moment_mu_B": 0, "new_bonds_angstrom": {"In13–O224": 2.09, "Zn43–O235": 2.22, "O76–In274": 1.99, "O86–In274": 2.09, "O112–In274": 2.06, "O271–In274": 2.1}, "broken_bonds_angstrom": {"In13–O76": 4.01, "In13–O86": 4.33, "In13–O112": 3.63, "In16–O271": 3.63, "In20–O139": 2.78, "Zn32–O92": 2.34, "Zn33–O72": 3.17, "Zn42–O224": 3.45, "Zn43–O89": 2.81}}]}}], "charges_tried_and_not_held": {"HSE06": {"+2": "an electron lay in the stack's own empty states, wholly or in part"}, "r²SCAN": {"0": "an electron lay in the stack's own empty states, wholly or in part"}}, "agreement_of_the_functionals": {"formation_energies_of_one_sign": "1 of 1"}, "run_times": ["r²SCAN relaxation in our DFT code, 23 runs (273 to 274 atoms): 41 to 973 s each on 16 vCPUs (AMD EPYC, AMD EPYC 9755, Intel Xeon, Intel Xeon 6975P-C).", "search of the defect's forms with the learned potential PET-MAD, 2 runs (274 atoms): 383 to 445 s each on 16 vCPUs (Intel Xeon).", "r²SCAN single point with a search for lower states in our DFT code, 4 runs (273 to 274 atoms): 156 to 224 s each on 16 vCPUs (AMD EPYC, Intel Xeon).", "r²SCAN rough single points on the proposed forms in our DFT code, 4 runs (274 atoms): 37 to 175 s each on 16 vCPUs (AMD EPYC 9755, Intel Xeon 6975P-C).", "relaxations with a learned potential, and not DFT, 6 runs (274 atoms): 9 to 15 s each on one shared H100.", "r²SCAN relaxation in our DFT code, 18 runs (273 to 274 atoms): 13 to 27 s each on one H100.", "r²SCAN single point with a search for lower states in our DFT code (274 atoms): 13 s on one H100.", "HSE06 relaxation in our DFT code (273 atoms): 400 s on 16 vCPUs (AMD EPYC).", "HSE06 single point with a search for lower states in our DFT code (273 atoms): 607 s on 32 vCPUs (AMD EPYC).", "HSE06 relaxation in our DFT code, 3 runs (274 to 547 atoms): 22 to 72 s each on one H100.", "HSE06 single point with a search for lower states in our DFT code (274 atoms): 39 s on one H100.", "HISS single point with a search for lower states in our DFT code (274 atoms): 56 s on one H100.", "HISS single point with a search for lower states in our DFT code (273 atoms): 625 s on 32 vCPUs (AMD EPYC).", "TASK single point with a search for lower states in our DFT code (274 atoms): 13 s on one H100.", "TASK single point with a search for lower states in our DFT code (273 atoms): 135 s on 16 vCPUs (AMD EPYC).", "HSE06 relaxation in our DFT code (546 atoms): 30 s on one H200."]}